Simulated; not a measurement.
{"formula": "Ba2Au4Ge5", "space_group": "Fmmm", "property": "orbital make-up of the electronic states", "method": {"name": "r²SCAN, with Löwdin's projections of the states", "program": "our DFT code", "known_error": "In our tests on 61 crystals, our DFT code and VASP agreed within 0.05 eV on a centre and 1 point on a share nine times in ten, but another choice of orbitals often changes a share by 10 to 60% of itself, and typically moves a centre by 0.1 eV, or by 0.3 for an early metal's d and 0.7 for a metal's p."}, "notes": ["Our DFT code projects the states on free atoms' orbitals, made orthogonal by Löwdin's method, and our own script averages over energy, so counts and shares are approximate.", "A shell's centre is the mean energy of the middle 80% of its filled states, over all its element's atoms, and its marks are the means around their 10% and 90% points. Its count includes its share of the bonds, so a formally empty shell has one too.", "Energies are from the Fermi level, and states are counted down to −12 eV, or −17 for Ba 5p, Ge 4s and Ge 4p. A shell may have gaps between its marks, so its centre is a mean and needn't be a level. Weight in a distant band can pull a mark far out, and the centre too.", "Densities of states are of both spins, and are converged to about 5%, except beside narrow peaks and in dips. Those at the Fermi level are averaged over about 0.1 eV, so beside a steep edge they take in its tail.", "The rest of the states lies in shells that aren't named, such as most elements' outer s, or in no orbital, as between the atoms. Most metals' empty p shells aren't projected on, so their neighbours' counts and shares take in part of that weight.", "The empty d shell of Ba is projected on for the shares, and not for the counts.", "The d shell of Ba is wide enough to take in part of the neighbours' states, so its weight at the Fermi level can be too high.", "These states are calculated without spin–orbit coupling, which would split Au 5d and Ba 5p."], "structure": {"cell": {"a": 6.354, "b": 10.446, "c": 15.392}, "sites": [["Ba", "8i", 0, 0, 0.3621], ["Au", "16m", 0, 0.1421, 0.141], ["Ge", "4a", 0, 0, 0], ["Ge", "8e", 0.25, 0.25, 0], ["Ge", "8f", 0.25, 0.25, 0.25]], "relaxed_in": "r²SCAN", "starting_structure": "a calculated one from the Alexandria database"}, "values": {"filled_shells": {"Ba 5p": {"electrons_per_atom": 6.0, "centre_eV": -13.79, "lower_mark_eV": -13.9, "upper_mark_eV": -13.1}, "Au 5d": {"electrons_per_atom": 9.6, "centre_eV": -5.05, "lower_mark_eV": -6.3, "upper_mark_eV": -3.6}, "Ge 4s": {"electrons_per_atom": 1.7, "centre_eV": -8.17, "lower_mark_eV": -10.8, "upper_mark_eV": -2.4}, "Ge 4p": {"electrons_per_atom": 3.0, "centre_eV": -3.12, "lower_mark_eV": -7.5, "upper_mark_eV": -0.5}}, "states_at_the_fermi_level_per_eV_per_atom": 0.5, "mean_states_per_eV_per_atom_in_ranges_from_the_fermi_level": {"−1.5 to 0 eV": 0.44, "−0.3 to 0 eV": 0.36, "0 to 0.3 eV": 0.46, "0 to 1.5 eV": 0.4}, "shares_at_the_fermi_level_percent": {"Ge 4p": 54, "Ba 5d": 20, "Au 5d": 11, "Ge 4s": 6, "the rest": 8}, "states_at_the_fermi_level_per_eV_per_atom_of_its_element": {"Ba 5d": 0.56, "Au 5d": 0.15, "Ge 4s": 0.069, "Ge 4p": 0.6}}, "ground_state": {"method": "r²SCAN", "program": "our DFT code", "energy_above_hull_meV_per_atom": 135, "magnetic_order": "none"}, "notes_on_the_results": {"notes": ["Within 1.5 eV of the Fermi level the density of states, per eV and atom and averaged over about 0.1 eV, is highest (0.53) at −1.30 eV. Within 1.5 eV of the Fermi level it is lowest (0.29) at the upper end of that range."]}, "run_times": {"this_property": ["Our DFT code, r²SCAN single point with density of states, 2 runs (11 atoms, 7×7×7 k-mesh, 13×13×13 k-mesh for the density of states): 68 to 73 s each on 16 vCPUs (Intel Xeon).", "Of these, the runs added for the analysis of the shells (methods run: r²SCAN) used 18 vCPU-minutes.", "Of these, the runs added for the analysis of the Fermi level (methods run: r²SCAN) used 19 vCPU-minutes.", "A calculation may also rest on runs that weren't added for it."]}}